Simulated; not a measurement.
{"fragment": "CH3CHI", "formula": "C2H4I", "covered_by": "CH3*, 6 in the cell, or 5.9 a nm²", "face": "Ru(0001)", "about": "Part of a network of reactions for the thermal atomic layer deposition of Ru on itself. The slab was cut from the crystal at rev-vdW-DF2's lattice (a = 2.711, c = 4.276 Å), and is 6.4 Å thick, with its lowest 50% of atoms held. In rev-vdW-DF2's tests of this slab with Cl, CO and an adatom, a finer k-mesh than the energies' moved an energy of adsorption by up to 0.01 eV (0.5%), a wider cell (where the site was the same) by 0.01 eV (0.6%), and more held layers by 0.07 eV (3.3%), where the percentages are of those energies' mean size.", "method": "Plane-wave PAW DFT in our DFT code. rev-vdW-DF2 made the structures and vibrations, from starts that learned potentials proposed, and r²SCAN+rVV10, optB88-vdW and RPBE are single points on those structures. optB88-vdW is close kin to rev-vdW-DF2, so their agreement shows little. RPBE has no dispersion, so it binds large fragments too weakly, to the slab and to each other. A star marks what is adsorbed. Energies are electronic, with no zero-point energy unless they say so. PET-MAD ran with D3 dispersion. The slab is Ru64, with its lowest 32 atoms held, in a cell of 1.02 nm² by 25 Å, with a dipole correction. Its k-mesh is 2×2 shifted for structures and 3×3 shifted for energies, which are extrapolated from a Gaussian smearing of 0.2 eV. Each energy had a search for lower electronic states. rev-vdW-DF2's also tested for a magnet, and the other methods have spin only where it found one. In a bond or a structure the slab's atoms are marked (s) and the layer's (l), and z is from the slab's highest atom under the layer alone. Atoms count as bonded within 1.22 times the sum of their covalent radii plus 0.1 Å, and hollows of different stacking aren't told apart. Wavenumbers are with the slab held still, so by the reduced mass the stretch of a bond to one of its atoms is too low, by up to about half where that atom is much the lighter. The layer is held still too, so the stretch of a heavy atom's bond to one of its light atoms can be several times too low. The layer's copies are spectators, and whatever the equation names is added to them. Every structure has that same count, which stay whole on the slab but are arranged anew, and its energy is taken against the layer alone, as its own search arranged it, which needn't be the lowest way. What is added can squeeze the spectators into the rest of a small cell, which can cost more than on a wide face at this coverage. Only a metal atom that is added, bare or in a complex, may bond to spectators, and not if one of its ligands is their like. Any other bond to one counts as another species, and so as another step. Whether such a layer would form, or last at a process's temperature, isn't tested here.", "the_layer_alone_in_rev-vdW-DF2": {"copies_by_their_bonds": {"C to 3 Ru": 4, "C to 2 Ru": 2}}, "known_errors": ["Against 9 binding energies of H, O and small molecules on Ru, Rh and Ir, derived from measurements, the mean absolute error was 0.33 eV (29% of the mean size) in rev-vdW-DF2, 0.49 (43%) in r²SCAN+rVV10, 0.33 (29%) in optB88-vdW and 0.29 (25%) in RPBE. In rev-vdW-DF2, all of them were too strong. RPBE's error is mostly that of NH₃ and two alkanes, which it binds too weakly or not at all. In rev-vdW-DF2, 7 differences between them of over 0.2 eV (0.61 on average) were 25% off, and 100% had the right sign. So rev-vdW-DF2 missed our pass mark (0.2 eV and 25%, with differences under 50% off and 85% right in sign). Trends between faces are barely tested. No measured case had a halogen, a precursor or a large ligand, or was on Mo or a compound.", "That check is of clean faces. Among spectators only two values were checked, water's binding among O on Ru and CO's barrier to burning among O on Rh (with 0.44 of a layer, against the measured 0.5), and the mean absolute error was 0.18 eV (20% of the mean size) in rev-vdW-DF2, 0.33 (37%) in r²SCAN+rVV10, 0.18 (21%) in optB88-vdW and 0.27 (30%) in RPBE. These are too few for a pass.", "A lower arrangement may exist. A fragment that is no step's reactant has seldom had such a start.", "Of 161 random states and tops on covered faces, a search twice as long from another seed found one lower by over 0.1 eV for 29 (18%), by 1.12 eV at most, and only a higher one for 25. It found one for 1 of the 2 that had none.", "In 14 random cases with no spin in the narrower cells, VASP's r²SCAN+rVV10 gave the saddles' heights over their two ends within 0.008 eV of this program's on average (1.0% of their mean size), and 0.04 eV at worst."], "search": "The learned potential PET-MAD relaxed 72 starts, and then 32 changes to the lowest. Some were set aside, as it broke up (28 starts); a spectator broke up (4 starts). Another learned potential relaxed the lowest again. DFT relaxed 5 of the proposed structures.", "reaction": "2 CH4(g) + HI(g) → CH3CHI* + 2.5 H2(g)", "its_energy_eV": {"covered": {"rev-vdW-DF2": 1.12, "r²SCAN+rVV10": 1.2, "optB88-vdW": 0.96, "RPBE": 2.71, "range": "1.75 eV, 117% of their mean size (0.24 eV without RPBE)", "signs": "agree"}}, "in_rev-vdW-DF2": {"bonded": "C to 1 Ru; I to 3 Ru", "bonds_to_the_slab_Å": {"C5–Ru(s)": [2.14], "I7–Ru(s)": [2.73, 2.75, 3.15]}, "own_bonds_Å": {"C1–H2": 1.1, "C1–H3": 1.1, "C1–H4": 1.1, "C1–C5": 1.52, "C5–H6": 1.1, "C5–I7": 2.24}, "bader_charge_e": -0.14, "bader_charges_e": {"C1": 0.03, "H2": -0.01, "H3": 0.0, "H4": -0.0, "C5": -0.31, "H6": 0.01, "I7": 0.14}, "work_function_eV": {"the_layer_alone": 3.84, "with_it": 3.87}, "wavenumbers_cm-1": "62 91 109 137 213 276 312 376 410 918 926 994 1030 1227 1343 1428 1429 2910 2952 2998 3020", "to_the_nearest_spectators_Å": ["H6–H(l) 1.89", "H2–H(l) 1.97", "H3–H(l) 1.97"], "structure_Å": "C1 0.00 0.00 3.22; H2 -1.08 0.07 3.05; H3 0.26 -1.07 3.27; H4 0.22 0.41 4.22; C5 0.84 0.65 2.15; H6 1.90 0.59 2.45; I7 0.62 2.87 2.34; Ru(s) 0.65 0.74 0.02; Ru(s) -0.68 3.16 -0.04; Ru(s) 1.99 3.18 -0.03; H(l) 3.72 0.56 1.94; H(l) -2.41 1.17 2.11; H(l) -1.07 -1.90 2.07"}, "notes": ["So that value says nothing of the layer's effect, and isn't given."], "doubts": ["Some of these results are doubtful; see the notes after them."], "notes_on_the_results": {"doubts": ["In rev-vdW-DF2 2 of 5 starts of CH3CHI* didn't stay as they were. The lowest of those became CH3CH* + I*, 1.38 eV below the given state, which may be short-lived."]}, "run_times": ["a search for a fragment's layers with the learned potential PET-MAD (120 atoms): 2,572 s on 16 vCPUs (AMD EPYC).", "anneals by molecular dynamics, and relaxations with a learned potential, and not DFT (88 atoms): 100 s on one shared H100.", "relaxations with a learned potential, and not DFT, 2 runs (88 to 95 atoms): 2 s each on one shared H100.", "rev-vdW-DF2 relaxation of a slab in our DFT code, 9 runs (88 to 95 atoms): 51 to 388 s each on 16 vCPUs (AMD EPYC, Intel Xeon).", "rev-vdW-DF2 single point on a slab in our DFT code, with a search for lower electronic states, 4 runs (88 to 95 atoms): 25 to 961 s each on 16 vCPUs (AMD EPYC, Intel Xeon).", "a search for a fragment's poses with the learned potential PET-MAD (71 atoms): 706 s on 16 vCPUs (AMD EPYC).", "a search for a fragment's poses among spectators with the learned potential PET-MAD (95 atoms): 524 s on 16 vCPUs (AMD EPYC).", "r²SCAN+rVV10 single point on a slab in our DFT code, with a search for lower electronic states, 2 runs (88 to 95 atoms): 154 to 177 s each on 16 vCPUs (AMD EPYC).", "optB88-vdW single point on a slab in our DFT code, with a search for lower electronic states, 2 runs (88 to 95 atoms): 70 to 85 s each on 16 vCPUs (AMD EPYC, Intel Xeon).", "RPBE single point on a slab in our DFT code, with a search for lower electronic states, 2 runs (88 to 95 atoms): 59 to 115 s each on 16 vCPUs (AMD EPYC, Intel Xeon).", "rev-vdW-DF2 force constants of an adsorbate by finite differences in our DFT code, 2 runs (95 atoms): 709 to 758 s each on 16 vCPUs (Intel Xeon)."]}